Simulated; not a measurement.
{"formula": "K2LiGeCl5", "space_group": "Cmc2_1", "property": "refractive index and optical absorption", "method": {"name": "r²SCAN+rVV10 by independent particles, moved to HSE06's gap, without excitons, local fields, phonons or spin–orbit coupling", "program": "dft", "known_error": "In our tests on 54 crystals with direct gaps over 1.2 eV, it missed the refractive index measured below the gap by 3% on average, while Abbe numbers were about a quarter too high, and absorption near the edge was often only half the measured."}, "notes": ["The onsets share the error of HSE06's gap. In our tests on 31 oxides and halides of Zn, Cd, Ga, In, Ge, Sn or Sb, HSE06's gap was nearly always narrower than the measured one, by 0.55 eV on average.", "Coordinates of k are in the reciprocal axes of the conventional cell.", "The remaining notes are on the crystal's structure and ground state.", "The gap of a halide in r²SCAN+rVV10 is typically 25 to 35% too narrow, by our tests."], "values": {"refractive_index_at_long_wavelengths": 1.77, "electronic_permittivity": 3.14, "refractive_index_at_589_nm": 1.82, "refractive_index_at_589_nm_by_polarisation": {"along a": 1.82, "along b": 1.8, "along c": 1.84}, "birefringence_at_long_wavelengths": 0.03, "birefringence_at_589_nm": 0.037, "abbe_number": 23, "onset_of_direct_absorption_at_1_per_μm_eV": 4.08, "onset_above_band_gap_eV": 0.22, "onset_of_direct_absorption_at_10_per_μm_eV": 4.14, "direct_absorption_at_589_nm_per_μm": 0, "efficiency_of_an_ideal_solar_cell_0.5_μm_thick_by_direct_absorption_percent": 0.0}, "structure": {"cell": {"a": 4.21, "b": 17.401, "c": 12.825}, "sites": [["K", "4a", 0, 0.1008, 0], ["K", "4a", 0, 0.15, 0.3554], ["Li", "4a", 0, 0.2286, 0.6061], ["Ge", "4a", 0, 0.4554, 0.2236], ["Cl", "4a", 0, 0.0824, 0.6143], ["Cl", "4a", 0, 0.2748, 0.0074], ["Cl", "4a", 0, 0.3355, 0.3028], ["Cl", "4a", 0, 0.3553, 0.6725], ["Cl", "4a", 0, 0.4859, 0.9045]], "relaxed_in": "r²SCAN+rVV10", "starting_structure": "a calculated one from the Alexandria database"}, "ground_state": {"method": "r²SCAN+rVV10", "program": "dft", "energy_above_hull_meV_per_atom": 77, "magnetic_order": "none"}, "notes_on_the_results": {"notes": ["Every transition is moved up by 0.69 eV, which makes the least direct gap 3.86 eV, as in HSE06. That is also its band gap.", "The transition across r²SCAN+rVV10's least direct gap, at the zone-boundary point k = (0.5, 0.5, 0), is forbidden or nearly so: its Kane energy 2|p|²/m is under 0.01 eV. The first transition at that point whose mean Kane energy is 1 eV or more lies 1.79 eV higher.", "Some polarisation reaches 1 per μm at 4.07 eV, and at 4.42 eV all of them do, a spread of 0.35 eV. By axis, it is first reached at 4.07 eV along a, 4.42 eV along b and 4.17 eV along c.", "Up to 11 eV, the mean ε₂, smoothed by 0.1 eV, has 6 peaks, of which the lowest in energy and the most prominent are 1.3 at 4.7 eV, 3.0 at 5.6 eV, 2.7 at 7.7 eV and 3.5 at 9.0 eV."]}, "run_times": {"this_property": ["HSE06 single point with band energies (18 atoms, 12 k-points, bands at 3 k-points): 10 s on 16 vCPUs (AMD EPYC).", "r²SCAN+rVV10 single point with independent-particle optics (18 atoms, 40 k-points, 20-point k-mesh for the optics, 155 bands, k·p interpolation between the k-points): 1.9 min on 4 vCPUs (Intel Xeon).", "r²SCAN+rVV10 single point with independent-particle optics (18 atoms, 40 k-points, 1 k-point for the optics, 37 empty bands): 70 s on 4 vCPUs (Intel Xeon).", "Together these used 15 vCPU-minutes."]}}